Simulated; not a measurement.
{"formula": "La2MnCo3", "space_group": "Cmcm", "property": "altermagnetism and spin splitting", "method": {"name": "r²SCAN", "program": "dft", "known_error": "Its classing of a given order agreed with a second analysis for all 137 antiferromagnets in our tests, so it is as sure as the calculated order and structure."}, "notes": ["These values belong to the calculated collinear order, which may well not be the real one, and another order would have others.", "The remaining notes are on the crystal's structure and ground state.", "r²SCAN puts the magnetic metals Cr, Fe and Co too low in energy beside many of their compounds, so one that has been made can seem unstable, most of all where that element is among its competing phases.", "r²SCAN can give a metal moments that are too large, or that the real one lacks, and can choose the wrong order."], "caution": "The crystal's structure or ground state is in some doubt; see the notes after the results.", "structure": {"cell": {"a": 5.051, "b": 10.002, "c": 8.47}, "sites": [["La", "8f", 0, 0.3355, 0.0611], ["Mn", "4a", 0, 0, 0], ["Co", "4c", 0, 0.8383, 0.25], ["Co", "8g", 0.2362, 0.0822, 0.25]], "relaxed_in": "r²SCAN", "starting_structure": "a calculated one from the Alexandria database"}, "values": {"is_altermagnet": false, "largest_spin_moment_within_a_sphere_μB": 3.46, "best_other_order_less_best_altermagnet_meV_per_magnetic_atom": -28}, "ground_state": {"method": "r²SCAN", "program": "dft", "energy_above_hull_meV_per_atom": 194, "magnetic_order": "antiferromagnetic"}, "notes_on_the_results": {"notes": ["In the calculated order, spins are parallel out to 2.72 Å, and opposed in all of the Co1–Co2 pairs at 2.89 Å. An element's sites are numbered as they come in the structure. The real crystal's pattern can be another.", "It isn't an altermagnet, since a translation takes one spin's atoms to the other's, which makes the two spins' bands the same at every k-point. Of the orders that were searched, the best altermagnet lies 28 meV per Mn or Co atom higher. That compares the best order of each sort on the structure and k-points of the search's rougher runs, and so leaves out what each gains by relaxing.", "The remaining notes are on the crystal's structure and ground state.", "The crystal's relaxation began in space group P6_3/mmc with 12 atoms in the primitive cell, and didn't keep that symmetry.", "Against the structure on which the magnetic orders were first compared, the lowest one's relaxation strains the crystal by up to 8.6% and shifts atoms by up to 0.09 Å."]}}